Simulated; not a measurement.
{"formula": "ZrAu5", "space_group": "P-62m", "property": "optical response and colour of a metal", "method": {"name": "r²SCAN", "program": "dft", "known_error": "In our tests on 21 metals, its reflectance near 633 nm missed the measured one by 4 percentage points in the median, but by 19 to 28 in copper, TiN and AuAl₂, and in an earlier test by 38 in VN."}, "notes": ["The spectrum is that of independent particles, without local fields or spin–orbit coupling. The free electrons' damping isn't calculated, but taken as 0.1 eV. The transitions between bands are smeared by 0.1 eV, and their lifetimes, which would smooth peaks and dips, are left out.", "A reflectance is a flat surface's at normal incidence, and the colour is that of its mirror reflection in daylight. They and ε are means over polarisations. The film is free-standing and has that mean ε, and the sunlight is AM1.5G. The sphere is far smaller than the wavelength, and a value for a range is a mean over photon energy. The dip is the lowest clear local minimum from 390 to 750 nm, and its place is only rough.", "r²SCAN puts the filled d bands of Au too high, so any transitions from them begin too low, in a true metal by some tenths of an eV.", "The lowest plasmon is taken as the first energy at which ε₁ rises through zero with an ε₂ under 2, or under 5 if that zero is sharp. The strongest peak of energy loss can lie far higher. Over 8 eV ε₁ often grazes zero, so the plasmon can be many eV wide, and another zero could have counted. Its energy hasn't been tested against measurement."], "structure": {"cell": {"a": 5.028, "c": 4.952}, "sites": [["Zr", "1a", 0, 0, 0], ["Au", "2c", "1/3", "2/3", 0], ["Au", "3g", 0.3258, 0, 0.5]], "relaxed_in": "r²SCAN", "starting_structure": "a calculated one from the Alexandria database"}, "values": {"unscreened_plasma_energy_of_free_electrons_eV": 5.16, "polarisation_of_plasmon_and_onset": "none, as they are those of the mean ε", "lowest_plasmon_eV": 10.7, "interband_onset_eV": null, "reflectance_percent": {"450 nm": 43, "550 nm": 46, "633 nm": 47, "650 nm": 46}, "permittivity_at_633_nm": {"ε1": 6.1, "ε2": 17}, "dip_in_reflectance": {"wavelength_nm": 440, "reflectance_percent": 43}, "interband_ε2": {"0.5 eV": 58, "0.75 eV": 26, "1 eV": 13, "1.25 eV": 11, "1.5 eV": 11, "2 eV": 17, "3 eV": 17, "5 eV": 9.9}, "colour_CIELAB": {"L*": 74, "a*": 0, "b*": 3, "C*": 3}, "sunlight_absorbed_by_an_opaque_piece_percent": 46, "daylight_through_a_10_nm_film_percent": 28, "width_of_hyperbolic_range_eV": 0.0, "absorption_of_a_small_sphere_in_water_um2_per_um3": {"400 to 700 nm": 13, "700 to 1350 nm": 8.7}, "mean_interband_ε2_from_800_to_2500_nm": 20}, "ground_state": {"method": "r²SCAN", "program": "dft", "energy_above_hull_meV_per_atom": 54, "magnetic_order": "none"}, "notes_on_the_results": {"notes": ["The free electrons' plasma energy is 5.16 eV (5.1 across c and 5.2 along c). The mean ε₁ first rises through zero at 1.45 eV, but with an ε₂ of 11 that is too damped to count as a plasmon. The lowest zero that is sharp, or has little loss, is the plasmon at 10.70 eV.", "Up to 8 eV, the mean ε₂ of the transitions between bands has local peaks of 17 at 2.0 eV, 20 at 3.2 eV and 12 at 5.2 eV. It is already over 1 at 0.3 eV, the lowest energy that is looked at, so no onset is given. A clear window, in which it stays under 1 just above the plasmon, is looked for only where the plasmon lies under 5 eV.", "Between 0.5 and 5 eV, a small sphere of it in water absorbs with its most prominent peak at 1.40 eV, where its cross-section for each volume is 12 μm² per μm³ and ε is 0.22 + 9.7i for the polarisation that absorbs most. By 5 eV that cross-section has risen further, to 46. The sphere's plasmon needs ε₁ near −3.5 and a small ε₂.", "From 4.72 eV to 5.05 eV, ε₁ is negative for one polarisation and positive for another, and that is the widest of several such stretches. But to count as hyperbolic it has to be larger in size than ε₂ in both, and no such range is 0.05 eV wide. Within that stretch it comes nearest at 4.92 eV, where ε is 2.1 + 9.5i across c and −1.8 + 8.2i along c."]}, "run_times": {"this_property": ["r²SCAN single point with independent-particle optics (6 atoms, 9×9×9 k-mesh, 93 bands, k·p interpolation between the k-points): 54 s on 4 vCPUs (AMD EPYC)."]}}